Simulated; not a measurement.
{"film": "amorphous In–Ga oxide (In:Ga = 1:5)", "defect": "two H in an oxygen vacancy", "method": "Plane-wave PAW DFT in VASP 6.6.1, with the potentials In_d, Ga_d_GW, Zn, O and H, at 450 eV, in a periodic amorphous cell of about 72 metal atoms, made self-consistent at the one k-point (¼, ¼, ¼). Each run begins with a rough one in PBEsol, which in a charged cell gives a BRMIX warning, as it starts from neutral atoms. Every run is a single point at a structure that r²SCAN relaxed in our DFT code, in a cell that a learned potential had quenched. A defect's structure is a minimum from a search about one site. It needn't be the lowest there, nor its charge the stable one. The cell has one defect for about 100 O, and a uniform background cancels any charge. Its O are matched to the perfect film's by the least movement, which also names any vacant site, and a distance from the defect is from the nearest of that site and its H. r²SCAN and LAK are meta-GGAs, and HSE06 is a screened hybrid. A quadrupole coupling, as NMR sees it, is C_Q = eQV_zz/h, where V_zz is the largest principal value in size of the electric field gradient at the nucleus, with the atoms at rest and no spin. η is that tensor's asymmetry, from 0 to 1, and near 1 the sign of C_Q means little. Q is 2.85783 for ²H, −25.58 for ¹⁷O, 772 for ¹¹⁵In, 107 for ⁷¹Ga and 122 for ⁶⁷Zn, in mb (Pyykkö, Mol. Phys. 116, 1328, 2018), the last good to 8%. The cores are frozen, so their polarisation is left out. The atoms described are any H, any hydroxyl's O, the nearest metal to any H on metal and, where electrons are trapped, the nearby metal or pair of metals whose spheres gain most s electrons in r²SCAN. Beside an H, those must also match the metals that hold the electrons in our DFT code. If that leaves no O or no metal, the most changed one is added, which is that within 4 Å whose 1s level the defect moves most, up or down. In, Ga and Zn count as bonded to O within 2.65, 2.35 and 2.5 Å, and to H within 2.45, 2.2 and 2.25, and H to O within 1.3.", "film's_making": "The film is modelled by 8 cubic, periodic and stoichiometric cells of 180 atoms, with no surface and no hydrogen of their own. A learned potential cooled each from a melt, at 10 K/ps from 1,900 to 700 K, at no pressure. r²SCAN relaxed the cells to zero pressure, though a cube keeps a shear stress of about 1 GPa, and aged them: it put a vacancy (neutral, and +2) or a proton at each O, or a hydride beside each metal atom, relaxed, undid that and relaxed again, and kept any form that was over 0.04 eV lower with no O–O or metal–metal bond. A wider search can still find lower ones. A sputtered or ALD film isn't made so, and its structure may differ.", "known_errors": "Against PySCF's r²SCAN with all electrons in 11 small molecules, the gradients at In, Ga and Zn were on average 10 to 12% too small with the usual potentials, and 2 to 4% with semicore ones, which free the next s and p shells. With either they were about 4% too small at O, and 3% too large at H. In four cells of amorphous InGaZnO₄, semicore potentials raised In's by 10%, Ga's by 9% and Zn's by 4%. No value here is corrected for that. In five defects' cells with the usual potentials, a cutoff of 600 eV or four k-points moved an element's in r²SCAN by under 1% on average. No larger cell was tried, and no second code has repeated a film.", "lab_check": "Against seven measured couplings of Zn, Ga and O in crystalline oxides and hydroxides, r²SCAN's median miss was 20%, which misses our bar of 15%, LAK's 20% and HSE06's 18%. r²SCAN's were 20 to 26% too small at three Ga, 43% at the one Zn, and up to 17% too large at three O. With semicore potentials, which we tried afterwards, its median miss was 18%. We found none at In or H, or in a film.", "series": "Quadrupole couplings: pairs of H in oxygen vacancies in amorphous In–Ga oxide (In:Ga = 1:5)", "cell": {"name": "cell 3, site 95", "atoms_with_no_defect": "In12 Ga60 O108", "side_Å": 13.06, "film's_density_g/cm³": 5.5}, "charge": "0", "hydrogen_is": "two H on metals", "metals_about_the_vacant_site_in_the_perfect_film": "Ga3", "atoms_within_4_Å_of_the_defect_or_described_below,_by_their_numbers_in_this_cell,_xyz_in_Å": "the vacant site: -3.48 -2.10 0.41; H 179: 0.00 0.00 0.00; H 180: -0.14 -4.20 0.56; Ga 22: -1.27 -3.77 -0.51; Ga 30: 0.40 -1.36 0.88; Ga 39: -1.68 -0.24 -0.67; O 127: -4.58 -0.39 0.71; O 146: -5.06 -3.09 -0.50; Ga 55: -4.57 -1.50 2.15; Ga 31: -4.91 -1.24 -0.94; O 86: -1.32 -1.94 0.00; Ga 68: -1.61 -3.44 2.21; O 99: -2.55 -4.36 0.88; O 114: 1.89 -0.33 1.54; O 79: -2.12 1.02 0.73; O 126: -3.23 -2.70 2.81; O 120: 0.84 2.26 0.68; O 128: -3.37 -0.64 -1.71; O 141: 1.74 -5.83 1.26; O 172: -0.03 -3.65 -2.03; O 139: 0.89 -0.78 -2.41; O 147: -1.35 0.80 -2.20; O 173: 1.82 -2.34 -0.06; Ga 43: 1.39 -6.34 -0.48; O 104: -0.25 -2.10 2.47; O 103: -0.40 6.48 -0.98; Ga 20: -0.98 2.41 1.38; O 98: -0.66 -4.41 3.46; Ga 47: 1.56 1.38 2.14; In 9: 0.42 -6.08 2.90; O 124: -2.48 -3.97 -1.92; Ga 49: -4.24 -4.25 -1.77; O 143: -6.23 -2.37 1.96; O 158: 2.54 -5.03 -1.07; O 161: -0.11 1.58 2.89; O 106: -1.07 5.97 1.87; Ga 41: 1.41 -2.55 -1.85; Ga 58: 2.33 0.44 -2.43; Ga 61: -6.50 -3.66 0.64; In 0: 3.24 -4.27 0.96; Ga 23: 3.26 -0.93 0.44; Ga 12: -3.92 1.39 0.47; Ga 54: 0.98 3.34 -0.79; O 76: 2.25 2.19 -1.77; O 133: 2.14 -3.89 3.33; Ga 66: 0.67 -2.97 3.89; Ga 67: -1.47 5.43 0.19; Ga 16: -0.22 -0.09 -3.78; O 167: -0.99 3.66 -0.16; O 115: -4.49 -0.80 3.84; In 5: -3.94 -5.79 1.37; O 164: 3.60 -0.42 -1.34; O 111: 6.47 -1.00 -1.65", "about_this_form": ["The film doesn't go back once this defect is undone, so its changes include a lasting rearrangement."], "nuclei": [{"nucleus": "²H of atom 179", "is": "an H on metal", "neighbours_(and_how_many_O_each_metal_has)": "Ga at 1.67 Å (4 O), Ga at 1.82 Å (4 O); nearest O at 2.35 and 2.46 Å", "C_Q_MHz": {"r²SCAN": 0.049, "LAK": 0.051, "HSE06": 0.051}, "η": {"r²SCAN": 0.7, "LAK": 0.69, "HSE06": 0.7}}, {"nucleus": "²H of atom 180", "is": "an H on metal", "neighbours_(and_how_many_O_each_metal_has)": "Ga at 1.61 Å (4 O); nearest O at 2.43 and 2.59 Å", "C_Q_MHz": {"r²SCAN": 0.058, "LAK": 0.061, "HSE06": 0.059}, "η": {"r²SCAN": 0.17, "LAK": 0.17, "HSE06": 0.17}}, {"nucleus": "¹⁷O of atom 114", "is": "the most changed O within 4 Å", "neighbours_(and_how_many_O_each_metal_has)": "Ga at 1.84 Å (4 O), Ga at 1.86 Å (5 O), Ga at 1.93 Å (4 O)", "from_the_defect_Å": 2.46, "in_the_perfect_film": "Ga at 1.83 Å (4 O), Ga at 1.85 Å (4 O), Ga at 1.95 Å (5 O)", "moved_from_there_Å": 0.31, "in_the_perfect_film_in_r²SCAN": {"C_Q_MHz": 5.44, "η": 0.04}, "C_Q_MHz": {"r²SCAN": 5.01, "LAK": 4.65, "HSE06": 5.21}, "η": {"r²SCAN": 0.33, "LAK": 0.34, "HSE06": 0.34}}, {"nucleus": "⁷¹Ga of atom 30", "is": "the nearest metal to an H on metal", "neighbours": "O at 1.87, 1.93, 1.97 and 2.02 Å; H at 1.67 Å; nearest metal Ga at 2.82 Å", "from_the_defect_Å": 1.67, "in_the_perfect_film": "O at 1.82, 1.84, 1.85 and 1.87 Å; nearest metal Ga at 2.88 Å", "moved_from_there_Å": 0.35, "in_the_perfect_film_in_r²SCAN": {"C_Q_MHz": -15.4, "η": 0.97}, "C_Q_MHz": {"r²SCAN": 17.7, "LAK": 17.7, "HSE06": 18.1}, "η": {"r²SCAN": 0.52, "LAK": 0.54, "HSE06": 0.51}}, {"nucleus": "⁷¹Ga of atom 22", "is": "the nearest metal to an H on metal", "neighbours": "O at 1.87, 1.90, 1.96 and 1.98 Å; H at 1.61 Å; nearest metal Ga at 2.75 Å", "from_the_defect_Å": 1.61, "in_the_perfect_film": "O at 1.85, 1.85, 1.92, 2.02 and 2.04 Å; nearest metal Ga at 3.03 Å", "moved_from_there_Å": 1.0, "in_the_perfect_film_in_r²SCAN": {"C_Q_MHz": 12.1, "η": 0.89}, "C_Q_MHz": {"r²SCAN": -26.3, "LAK": -26.4, "HSE06": -27.1}, "η": {"r²SCAN": 0.51, "LAK": 0.51, "HSE06": 0.5}}], "other_atoms_within_4_Å": {"columns": "the atom (and its neighbours), its distance from the defect in Å, C_Q in MHz in the perfect film in r²SCAN, the same here in r²SCAN, LAK and HSE06, and η here in r²SCAN", "rows": ["Ga 39 (4 O and 1 H, was 4 O) 1.82 10.8 -20.9 -21.1 -21.8 0.56", "O 127 (Ga3) 2.05 4.96 6.32 5.92 6.52 0.45", "O 146 (Ga3) 2.07 5.36 5.76 5.41 5.97 0.14", "Ga 55 (4 O) 2.14 -23.7 -19.1 -19.0 -19.9 0.61", "Ga 31 (4 O, was 5 O) 2.14 -14.8 -20.3 -20.3 -21.2 0.53", "O 86 (Ga3) 2.21 7.16 -3.78 -3.54 -3.95 0.76", "Ga 68 (4 O) 2.33 -23.7 -22.7 -22.7 -23.6 0.91", "O 99 (InGa2) 2.43 5.34 6.33 5.92 6.54 0.59", "O 79 (Ga3) 2.46 5.37 5.55 5.20 5.75 0.42", "O 126 (Ga3, was InGa2) 2.49 5.66 6.32 5.89 6.52 0.35", "O 120 (Ga3) 2.50 4.69 5.51 5.19 5.68 0.64", "O 128 (Ga3) 2.58 6.60 5.19 4.88 5.34 0.58", "O 141 (In2Ga) 2.59 5.49 5.06 4.72 5.30 0.14", "O 172 (Ga3) 2.64 5.50 4.63 4.28 4.83 0.85", "O 139 (Ga3) 2.68 5.68 5.80 5.58 5.87 0.08", "O 147 (InGa3, was InGa2) 2.70 -3.63 2.13 1.99 2.23 0.70", "O 173 (InGa3) 2.77 2.93 2.94 2.81 3.02 0.38", "Ga 43 (4 O) 2.82 -13.3 -15.2 -15.2 -15.8 0.75", "O 104 (Ga3) 2.84 4.99 4.83 4.46 5.03 0.20", "O 103 (Ga3) 2.84 5.98 4.93 4.69 5.06 0.42", "Ga 20 (5 O) 2.95 15.0 10.7 10.6 11.0 0.37", "O 98 (InGa2) 2.96 4.86 4.17 3.87 4.31 0.80", "Ga 47 (4 O) 2.99 15.5 21.6 21.5 22.3 0.88", "In 9 (5 O, was 6 O) 3.06 -186 -175 -173 -182 0.90", "O 124 (Ga3) 3.15 4.84 5.08 4.67 5.30 0.74", "Ga 49 (4 O) 3.15 -16.6 -16.8 -16.8 -17.6 0.32", "O 143 (Ga3) 3.17 6.20 6.35 5.93 6.57 0.13", "O 158 (In2Ga, was InGa2) 3.24 4.66 4.88 4.58 5.10 0.64", "O 161 (InGa2) 3.30 5.16 5.09 4.56 5.37 0.52", "O 106 (InGa2) 3.31 4.81 5.18 4.77 5.42 0.41", "Ga 41 (4 O, was 5 O) 3.31 -19.9 19.4 19.5 20.0 0.51", "Ga 58 (4 O) 3.40 13.9 -13.3 -13.4 -13.6 0.05", "Ga 61 (4 O) 3.41 -10.2 -23.4 -23.5 -24.5 0.40", "In 0 (7 O, was 6 O) 3.41 -246 183 181 195 0.97", "Ga 23 (5 O) 3.42 -15.1 -13.3 -13.4 -13.8 0.65", "Ga 12 (4 O) 3.52 17.6 17.9 17.9 18.4 0.72", "Ga 54 (5 O, was 4 O) 3.57 16.5 -21.8 -22.0 -22.6 0.08", "O 76 (Ga3) 3.61 5.76 6.18 5.84 6.36 0.48", "O 133 (InGa2) 3.61 5.43 4.83 4.61 4.94 0.86", "Ga 66 (5 O) 3.65 -19.4 10.8 -11.0 -11.4 0.99", "Ga 67 (4 O) 3.69 8.2 11.5 11.5 11.9 0.57", "Ga 16 (5 O, was 4 O) 3.79 17.9 16.1 16.3 16.7 0.62", "O 167 (InGa3, was InGa2) 3.79 5.54 -2.49 -2.40 -2.54 0.45", "O 115 (Ga3) 3.80 6.38 5.97 5.64 6.14 0.55", "In 5 (4 O, was 5 O) 3.84 88 -90 -88 -95 0.80", "O 164 (Ga3) 3.86 4.62 5.12 4.78 5.27 0.09", "O 111 (InGa2) 3.89 6.58 6.22 5.83 6.47 0.30"]}, "run_times": ["r²SCAN ground state, with core levels and field gradients, in VASP, 2 runs (180 to 181 atoms): 595 to 642 s each on 16 vCPUs (AMD EPYC, Intel Xeon).", "LAK ground state, with core levels and field gradients, in VASP (181 atoms): 804 s on 16 vCPUs (AMD EPYC).", "HSE06 ground state, with core levels and field gradients, in VASP (181 atoms): 2,397 s on 16 vCPUs (Intel Xeon)."]}